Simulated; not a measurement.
{"formula": "AgAl7", "space_group": "R-3m", "property": "electric field gradients and quadrupole couplings", "method": {"name": "r²SCAN", "program": "dft", "known_error": "In our tests on 74 crystals, 83 quadrupole couplings of various elements lay typically 10% from the measured ones, and within 25% four times in five, though small ones can be far off."}, "notes": ["The gradients are for atoms at rest. Vzz is the tensor's principal value of largest size. A coupling is the size of eQVzz/h, for the isotope's tabulated quadrupole moment Q (Stone, IAEA, INDC(NDS)-0833, 2021). A site's number counts its element's sites in the structure's order."], "caution": "Some of these results are doubtful; see the notes after them.", "values": {"sites": {"Ag": {"Vzz_1e21_V_per_m2": 0.95, "asymmetry": 0.0}, "Al1": {"Vzz_1e21_V_per_m2": -0.15, "asymmetry": 0.0, "Vzz_axis": "along c", "isotope": "27Al", "quadrupole_coupling_size_MHz": 0.538, "highest_NQR_line_MHz": 0.161}, "Al2": {"Vzz_1e21_V_per_m2": -0.08, "asymmetry": 0.0, "Vzz_axis": "along c", "isotope": "27Al", "quadrupole_coupling_size_MHz": 0.3, "highest_NQR_line_MHz": 0.09}, "Al3": {"Vzz_1e21_V_per_m2": -0.29, "asymmetry": 0.0, "Vzz_axis": "along c", "isotope": "27Al", "quadrupole_coupling_size_MHz": 1.04, "highest_NQR_line_MHz": 0.313}, "Al4": {"Vzz_1e21_V_per_m2": -0.24, "asymmetry": 0.0, "Vzz_axis": "along c", "isotope": "27Al", "quadrupole_coupling_size_MHz": 0.841, "highest_NQR_line_MHz": 0.252}}}, "structure": {"cell": {"a": 2.85, "c": 54.905}, "sites": [["Ag", "3a", 0, 0, 0], ["Al", "3b", 0, 0, 0.5], ["Al", "6c", 0, 0, 0.1249], ["Al", "6c", 0, 0, 0.2501], ["Al", "6c", 0, 0, 0.375]], "relaxed_in": "r²SCAN", "starting_structure": "a calculated one from the Alexandria database"}, "ground_state": {"method": "r²SCAN", "program": "dft", "energy_above_hull_meV_per_atom": 8, "magnetic_order": "none"}, "notes_on_the_results": {"notes": ["At Al2, a coarser mesh of k-points changes the gradient by 10%.", "By Löwdin's projections, Al1's p orbital along the axis of Vzz holds 0.69 electrons, and the two across it 0.68 each on average; Al3's p orbital along the axis of Vzz holds 0.69 electrons, and the two across it 0.68 each on average; Al4's p orbital along the axis of Vzz holds 0.82 electrons, and the two across it 0.71 each on average. These counts move charge from anions to cations, so they compare only between sites with like neighbours, and to about 0.03 electron. In our tests an imbalance of under 0.2 electron followed the gradient poorly.", "At Ag, a coarser mesh of k-points may change the gradient by up to a quarter, or by 0.04 × 10²¹ V/m² where it is small."]}, "run_times": {"this_property": ["r²SCAN single point with electric field gradients, 2 runs (8 atoms): 4 s (1,728 k-points) and 8 s (4,096 k-points) on 16 vCPUs (AMD EPYC).", "r²SCAN single point (8 atoms, 784 k-points): 8 s on 4 vCPUs (AMD EPYC).", "Together these used 3.7 vCPU-minutes."]}}